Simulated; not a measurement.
{"formula": "SiSe2", "space_group": "P2_1/c", "property": "barrier to an ion's migration", "of": {"ion": "Se", "charge": -2, "mechanism": "vacancy", "path": "the easiest"}, "method": {"name": "r²SCAN+rVV10 in a supercell, on paths from nudged elastic bands in the learned potential PET-OMat", "program": "The DFT code, with UPET 0.3.1 and ASE 3.30 for the paths", "known_error": "For doubly charged ions in crystals without moments we have compared only four barriers with measurements, which plain r²SCAN missed by 0.1 to 0.3 eV, three of them too low."}, "notes": ["Within one search, any second potential only recalculates the energies, with no atom moved, and its figures aren't given here.", "The remaining notes are on the crystal's structure and ground state.", "The gap in r²SCAN+rVV10 is typically 20 to 30% too narrow, by our tests."], "values": {"barrier_eV": null}, "structure": {"cell": {"a": 6.302, "b": 16.984, "c": 6.173, "beta": 100.23}, "sites": [["Si", "4e", 0.1231, 0.0644, 0.1221], ["Si", "4e", 0.3649, 0.1951, 0.3578], ["Se", "4e", 0.0084, 0.0488, 0.7524], ["Se", "4e", -0.0024, 0.6809, 0.2584], ["Se", "4e", 0.4929, 0.1918, 0.7288], ["Se", "4e", 0.4856, 0.0778, 0.2434]], "relaxed_in": "r²SCAN+rVV10", "starting_structure": "a calculated one from the Materials Cloud three-dimensional crystals database, as copied in the data set Massive Atomic Diversity"}, "ground_state": {"method": "r²SCAN+rVV10", "program": "dft", "energy_above_hull_meV_per_atom": 0, "magnetic_order": "none"}, "notes_on_the_results": {"notes": ["No barrier is given, since with the charge of Se as a simple ion, the vacancy's supercell has no gap left, so either that isn't its charge or the supercell is too small.", "The search ran in the learned potential PET-OMat, in a supercell of 48 atoms that repeats every 8.0 Å, with the crystal's lattice held. The vacancy is made by removing Se²⁻, against a uniform background charge. Se has covalent bonds here, so a real vacancy may take a lower charge.", "As the potential relaxes it in this supercell, without DFT, the vacancy is lowest at Se3. It is 0.14 eV higher at Se2, 0.15 eV higher at Se4 and 0.17 eV higher at Se1. In r²SCAN+rVV10, Se2 is the lowest, and Se3 is 0.16 eV higher, Se1 is 0.16 eV higher and Se4 is 0.21 eV higher.", "Energies are counted from the vacancy's lowest form, and the potential's values, in the same supercell, are in brackets. Those values and all of the potential's other figures below come from structures that the potential relaxed and DFT didn't. The potential's figures are counted from its own lowest form, which it puts 0.15 eV below the one that is lowest in r²SCAN+rVV10. The vacancy's hops calculated in r²SCAN+rVV10 are one from Se3 to Se4, of 3.73 Å, with its saddle at −0.12 eV (1.89); one from Se3 to Se4, of 3.56 Å, at 0.99 eV (1.59).", "DFT's steps broke off before they had settled the saddle at −0.12 eV, so that energy is only the last step's, and is no result. The potential's own energies, on structures that it relaxed and DFT didn't, give 1.89 eV in this supercell. DFT has no energy for the saddle that limits the path, so none of its figures counts as a value."]}, "run_times": {"this_property": ["The learned potential PET-MAD, relaxations and nudged elastic bands for a vacancy's hops, then single points of the smaller cell in PET-OMat (47 atoms, at least 20 paths, minima and saddles relaxed again with 287 atoms): 80 min on 16 vCPUs (Intel Xeon).", "The learned potential PET-OMat, relaxations and nudged elastic bands for a vacancy's hops, then single points of the smaller cell in PET-MAD (47 atoms, at least 21 paths, minima and saddles relaxed again with 287 atoms): 4.0 h on 16 vCPUs (AMD EPYC).", "The learned potential PET-OMat, finite-difference Hessian to precondition DFT's steps, 6 runs (47 atoms): 30 to 33 s each on 4 vCPUs (AMD EPYC), summing to 3.1 min.", "r²SCAN+rVV10 single point, 29 runs (47 atoms, 1 k-point, charged cell): 17 to 29 s each on 4 vCPUs (AMD EPYC), summing to 11 min.", "Together these used 86 vCPU-hours."]}}